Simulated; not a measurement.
{"series": "Capture at the (+2/+1) level of Al_Si in 4H-SiC, alone and with a neighbouring defect", "what_changes": "the neighbour", "about": "These values are gathered from the members' own records, and the series may have further members that aren't given here. A pair of members is compared in the methods that have both. The methods disagree on it if two put it in opposite orders, each by more than any stated margin, and it's otherwise too close to tell if one is within that margin. Signs are counted likewise. A percentage is null where the mean size is within the margin. Agreement between methods doesn't show that they're right.", "quantities": [{"quantity": "the level above the valence band, in eV", "methods_and_checks": ["DFT, in supercells of 120 to 224 sites, with the screened hybrid HSE06, r²SCAN with 1/ε∞ of exact exchange (DD-r²SCAN), the middle-range hybrid HISS and plain r²SCAN. Each has its own band edges and its own curves, along the line between the two charges' minima. A small v is a vacancy. HSE06's levels passed their lab check, missing 55 measured ones, mostly in Si, Ge and GaN, by 0.13 eV on average (10% of the gap), while HISS's and r²SCAN's failed it. HSE06's differences within a host missed by 0.14 eV, nearly their own mean size, its only three in oxides were about 0.4 eV too shallow, and no gate oxide or silicon nitride was checked."], "members": [{"member": "Al_Si–F_C", "note": "It lies on the hexagonal site of Si and the quasi-cubic site of C. +1 is never the stable charge. Its own record has further notes.", "HSE06": 1.6, "DD-r²SCAN": 1.69, "HISS": 2.0, "r²SCAN": 1.13}, {"member": "Al_Si–Cl_C", "note": "It lies on the hexagonal site of C and the hexagonal site of Si. Its own record has further notes.", "HSE06": 2.13, "DD-r²SCAN": 2.21, "HISS": 2.49, "r²SCAN": 1.64}], "agreement": {"margin": 0.03, "all methods": {"on_each_member's_sign": {"agree": 2, "disagree": 0}, "on_each_pair's_order": {"agree": 1, "disagree": 0}}, "DD-r²SCAN against HSE06": {"on_each_member's_sign": {"agree": 2, "disagree": 0}, "on_each_pair's_order": {"agree": 1, "disagree": 0}, "mean_difference": 0.085, "mean_absolute_difference_as_percent_of_the_mean_size": 4.6, "mean_absolute_difference_in_changes_between_members_as_percent_of_their_mean_size": 1.9}, "HISS against HSE06": {"on_each_member's_sign": {"agree": 2, "disagree": 0}, "on_each_pair's_order": {"agree": 1, "disagree": 0}, "mean_difference": 0.38, "mean_absolute_difference_as_percent_of_the_mean_size": 20.4, "mean_absolute_difference_in_changes_between_members_as_percent_of_their_mean_size": 7.5}, "r²SCAN against HSE06": {"on_each_member's_sign": {"agree": 2, "disagree": 0}, "on_each_pair's_order": {"agree": 1, "disagree": 0}, "mean_difference": -0.48, "mean_absolute_difference_as_percent_of_the_mean_size": 25.7, "mean_absolute_difference_in_changes_between_members_as_percent_of_their_mean_size": 3.8}}}, {"quantity": "the mean of the two charges' relaxation energies, in eV", "methods_and_checks": ["DFT, in supercells of 120 to 224 sites, with the screened hybrid HSE06, r²SCAN with 1/ε∞ of exact exchange (DD-r²SCAN), the middle-range hybrid HISS and plain r²SCAN. Each has its own band edges and its own curves, along the line between the two charges' minima. A small v is a vacancy. These missed their lab check: 20 in HSE06, mostly in GaN, were too large by 0.17 eV on average (53% of their mean), as an offset and not a factor, though changes within a host were good to 28%."], "members": [{"member": "Al_Si–F_C", "note": "It lies on the hexagonal site of Si and the quasi-cubic site of C. +1 is never the stable charge. Its own record has further notes.", "HSE06": 0.61, "HISS": 0.72, "r²SCAN": 0.62}, {"member": "Al_Si–Cl_C", "note": "It lies on the hexagonal site of C and the hexagonal site of Si. Its own record has further notes.", "HSE06": 0.46, "DD-r²SCAN": 0.57, "HISS": 0.59, "r²SCAN": 0.48}]}, {"quantity": "the classical barrier to capturing a hole, in eV, where the level is in the gap and the curves give one under 2.5", "methods_and_checks": ["DFT, in supercells of 120 to 224 sites, with the screened hybrid HSE06, r²SCAN with 1/ε∞ of exact exchange (DD-r²SCAN), the middle-range hybrid HISS and plain r²SCAN. Each has its own band edges and its own curves, along the line between the two charges' minima. A small v is a vacancy. These missed their lab check: half of 16 in HSE06 were 0.12 to 2.3 eV where the measured activation energy is under 0.09, so a high one doesn't show that the real capture is slow."], "members": [{"member": "Al_Si–F_C", "note": "It lies on the hexagonal site of Si and the quasi-cubic site of C. +1 is never the stable charge. Its own record has further notes."}, {"member": "Al_Si–Cl_C", "note": "It lies on the hexagonal site of C and the hexagonal site of Si. Its own record has further notes."}]}]}